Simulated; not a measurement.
{"formula": "Ag2BeSnSe4", "space_group": "I-42m", "property": "surface energy and band edges", "of": {"face": "(1 1 0)", "termination": "half a plane of Ag, with Se at 0.19 Å beneath it as cut"}, "method": {"name": "r²SCAN+rVV10 on a slab", "program": "dft"}, "notes": ["The cut leaves half of one plane on each side, and a face that ends in a whole plane can have very different values.", "The cut breaks 8.1 Ag–Se (2.63 Å) and 4.1 Sn–Se (2.57 Å) bonds per nm², for the two new faces together.", "The slab is bare and stoichiometric. A learned potential (PET-OMat) chose its cut and starting positions, from which r²SCAN+rVV10 relaxed it, with its middle held.", "The values leave out spin–orbit coupling.", "The remaining notes are on the crystal's structure and ground state.", "The ground state's two gaps alone don't show whether spin–orbit coupling has inverted the bands.", "r²SCAN+rVV10 puts Cu's and Ag's filled d levels too high, so such a compound's gap is typically 0.6 to 1.1 eV too narrow, and can close."], "caution": "Some of these results are doubtful; see the notes after them.", "structure": {"cell": {"a": 5.52, "c": 12.643}, "sites": [["Ag", "4d", 0, 0.5, 0.25], ["Be", "2a", 0, 0, 0], ["Sn", "2b", 0, 0, 0.5], ["Se", "8i", 0.2254, 0.2254, 0.1116]], "relaxed_in": "r²SCAN+rVV10", "starting_structure": "a calculated one, made by putting other elements into a structure from the Materials Project or the Crystallography Open Database and relaxing it with the learned potential PET-OMat", "slab": {"atoms": 40, "thickness_A": 19.5, "surface_cell": {"a": 7.43, "b": 7.43, "gamma": 116.6}}}, "values": {"surface_energy_J_per_m2": null, "ionisation_energy_eV": null, "electron_affinity_eV": null}, "ground_state": {"method": "r²SCAN+rVV10", "program": "dft", "energy_above_hull_meV_per_atom": 54, "magnetic_order": "none"}, "notes_on_the_results": {"notes": ["More than 3.5 Å below the face, neighbouring atoms move 0.5 Å against each other as the slab relaxes, so it may no longer be a piece of this crystal. So its figures are unreliable, and none is given as a value."], "on_the_method": {"known_error": "None applies, since it gives no value."}}, "run_times": {"this_property": ["The learned potential PET-OMat, first guess at the structure, which DFT may not use (8 atoms): 13 s on 4 vCPUs (AMD EPYC).", "The learned potential PET-OMat, screening and relaxations of candidate slabs, 3 runs (at most 128 atoms): from 63 s (1 face) to 6.8 min (13 faces) on 16 vCPUs, summing to 8.9 min.", "r²SCAN+rVV10 relaxation in a fixed cell, 4 runs (cell with vacuum): from 29 s (24 atoms, 9 k-points, 6 steps) to 75 s (40 atoms, 9 k-points, 10 steps) on 16 vCPUs (AMD EPYC), summing to 3.5 min.", "r²SCAN+rVV10 single point, 6 runs (cell with vacuum): from 22 s (24 atoms, 16 k-points) to 1.7 min (40 atoms, 64 k-points) on 16 vCPUs (AMD EPYC), summing to 4.8 min.", "r²SCAN+rVV10 single point, 2 runs: 17 s (8 atoms, 144 k-points) and 24 s (24 atoms, 9 k-points, cell with vacuum) on 4 vCPUs (AMD EPYC).", "r²SCAN+rVV10 single point, 4 runs: from 9 s (8 atoms, 6×6×6 k-mesh) to 61 s (8 atoms, 1,088 k-points) on 4 vCPUs, summing to 2.4 min.", "r²SCAN+rVV10 relaxation in a fixed cell (24 atoms, 16 k-points, cell with vacuum, 6 steps): 52 s on 4 vCPUs (AMD EPYC 9R45).", "r²SCAN+rVV10 single point with band energies, 2 runs (cell with vacuum): 56 s (32 atoms, 36 k-points, bands at 28 k-points) and 93 s (40 atoms, 16 k-points, bands at 20 k-points) on 16 vCPUs (AMD EPYC).", "r²SCAN+rVV10 single point with band energies, 2 runs (8 atoms, bands at 1 k-point): 9 s (75 k-points) and 11 s (147 k-points) on 4 vCPUs (AMD EPYC).", "HSE06 single point with band energies, 2 runs (8 atoms, 75 k-points): 22 s (bands at 3 k-points) and 29 s (bands at 1 k-point) on 16 vCPUs (AMD EPYC).", "HSE06 single point (8 atoms, 75 k-points): 82 s on 16 vCPUs (Intel Xeon).", "HSE06 single point (24 atoms, 9 k-points, cell with vacuum): 47 s on 16 vCPUs (AMD EPYC).", "Together these used 6.3 vCPU-hours.", "These runs were for 4 cuts of its faces together."]}}